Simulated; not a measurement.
{"formula": "C22H32N2NiO10", "space_group": "P1", "property": "electric field gradients and quadrupole couplings", "method": {"name": "r²SCAN+rVV10", "program": "our DFT code", "known_error": "In our tests on 74 crystals, none a known magnet or with a U, 83 quadrupole couplings lay typically 10% from the measured ones, but small ones can be far off, and in four salts with nearly degenerate d orbitals Fe's Mössbauer splittings were mostly 1.6 to 3 times too large."}, "notes": ["The gradients are for atoms at rest. Vzz is the tensor's principal value of largest size. A coupling is the size of eQVzz/h, for the isotope's tabulated quadrupole moment Q (Stone, IAEA, INDC(NDS)-0833, 2021). A site's number counts its element's sites in the structure's order.", "The gradient at Ni is less sure than the known error says. In our repeats of gradients over 0.3 × 10²¹ V/m² that passed our other checks, our DFT code's and VASP's sizes differed by over a quarter at 17 of 48 sites of Ni and 12 of 44 of Ir, against 4% of all others.", "The gradients are those of the magnetic state, whose order, uneven filling of the orbitals or slight distortion can give a site a gradient or an asymmetry that the structure's symmetry forbids. Where it makes a site's atoms differ, the largest is given. An NQR line leaves out the hyperfine field of that order, which would split it.", "Our tests had no ²H, and no ¹⁴N in a molecule. Where water or a CH₃, NH₃ or NH₄ group turns, a measured coupling is an average, and can be far smaller.", "The remaining notes are on the crystal's structure and ground state.", "Without a U, the gap in r²SCAN+rVV10 of a compound with moments on an open d shell can be several times too narrow.", "r²SCAN+rVV10 can choose the wrong magnetic order, or give one to a crystal that really has none."], "caution": "Some of these results are doubtful; see the notes after them.", "structure": {"cell": {"a": 7.312, "b": 7.047, "c": 11.145, "alpha": 75.88, "beta": 86.17, "gamma": 85.92}, "sites": [["N", "1a", -0.0059, -0.0057, 0], ["N", "1a", 0.2015, 0.1753, 0.2917], ["H", "1a", 0.0585, 0.4516, 0.2639], ["H", "1a", 0.059, 0.0586, 0.8059], ["H", "1a", 0.1387, 0.1066, 0.4857], ["H", "1a", 0.1792, 0.8001, 0.4018], ["H", "1a", 0.182, 0.7573, 0.9896], ["H", "1a", 0.2253, 0.577, 0.8296], ["H", "1a", 0.2619, 0.432, 0.3467], ["H", "1a", 0.2773, 0.4505, 0.1843], ["H", "1a", 0.3262, 0.7928, 0.629], ["H", "1a", 0.3552, 0.0397, 0.9133], ["H", "1a", 0.3865, 0.2669, 0.0203], ["H", "1a", 0.4179, 0.0379, 0.4086], ["H", "1a", 0.4543, 0.0778, 0.7029], ["H", "1a", 0.4864, 0.2065, 0.2739], ["H", "1a", 0.496, 0.6527, 0.4673], ["H", "1a", 0.4612, 0.7448, 0.0712], ["H", "1a", 0.5457, 0.548, 0.0397], ["H", "1a", 0.6225, 0.3612, 0.418], ["H", "1a", 0.6301, 0.78, 0.867], ["H", "1a", 0.6765, 0.6112, 0.2579], ["H", "1a", 0.7037, 0.4754, 0.8209], ["H", "1a", 0.7307, 0.9151, 0.0731], ["H", "1a", 0.7639, 0.4205, 0.2166], ["H", "1a", 0.7324, 0.0648, 0.9217], ["H", "1a", 0.8466, 1.027, 0.588], ["H", "1a", 0.8331, 0.8865, 0.298], ["H", "1a", 0.8507, 0.3064, 0.6657], ["H", "1a", 0.9481, 0.181, 0.3906], ["H", "1a", 0.9658, 0.7465, 0.927], ["H", "1a", 1.002, 0.4956, 0.4729], ["H", "1a", 0.9865, 0.2624, 0.8673], ["H", "1a", 0.9861, 0.6964, 0.0904], ["Ni", "1a", 0.1052, 0.0787, 0.1454], ["C", "1a", 0.0343, 0.7858, 1.0013], ["C", "1a", 0.0464, 0.8817, 0.4046], ["C", "1a", 0.0688, 0.1241, 0.8847], ["C", "1a", 0.0784, 0.0938, 0.4005], ["C", "1a", 0.1995, 0.3908, 0.2705], ["C", "1a", 0.2642, 0.1733, 0.8958], ["C", "1a", 0.2944, 0.5152, 0.7578], ["C", "1a", 0.3297, 0.313, 0.7782], ["C", "1a", 0.3511, 0.6351, 0.6447], ["C", "1a", 0.3913, 0.0911, 0.3103], ["C", "1a", 0.4197, 0.2338, 0.6864], ["C", "1a", 0.4426, 0.5578, 0.5524], ["C", "1a", 0.446, 0.9306, 0.2443], ["C", "1a", 0.4791, 0.3552, 0.5741], ["C", "1a", 0.7525, 0.2144, 0.0663], ["C", "1a", 0.7706, 0.7611, 0.7135], ["C", "1a", 0.7729, 0.5577, 0.7371], ["C", "1a", 0.7951, 0.0397, 0.011], ["C", "1a", 0.8538, 0.8689, 0.6038], ["C", "1a", 0.854, 0.4643, 0.649], ["C", "1a", 0.939, 0.7737, 0.5177], ["C", "1a", 0.9368, 0.5699, 0.5401], ["O", "1a", 0.2575, 0.257, 0.0016], ["O", "1a", 0.3356, 0.8906, 0.1718], ["O", "1a", 0.5171, 0.6875, 0.0051], ["O", "1a", 0.5759, 0.2674, 0.4936], ["O", "1a", 0.6022, 0.8479, 0.2636], ["O", "1a", 0.5948, 0.2973, 0.0566], ["O", "1a", 0.6902, 0.8635, 0.7927], ["O", "1a", 0.7208, 0.4744, 0.287], ["O", "1a", 0.8771, 0.2667, 0.1233], ["O", "1a", 0.9678, 0.8765, 0.2893]], "relaxed_in": "r²SCAN+rVV10", "starting_structure": "a measured one from the Crystallography Open Database"}, "values": {"sites": {"N1": {"Vzz_1e21_V_per_m2": -8.24, "asymmetry": 0.04, "Vzz_axis": "at 70° to its shortest bond (to C)", "isotope": "14N", "quadrupole_coupling_size_MHz": 4.07, "highest_NQR_line_MHz": 3.09}, "N2": {"Vzz_1e21_V_per_m2": -8.29, "asymmetry": 0.07, "Vzz_axis": "at 71° to its shortest bond (to C)", "isotope": "14N", "quadrupole_coupling_size_MHz": 4.1, "highest_NQR_line_MHz": 3.14}, "H1": {"Vzz_1e21_V_per_m2": 2.7, "asymmetry": 0.07, "isotope": "2H", "quadrupole_coupling_size_MHz": 0.187, "highest_NQR_line_MHz": 0.143}, "H2": {"Vzz_1e21_V_per_m2": 2.64, "asymmetry": 0.06, "isotope": "2H", "quadrupole_coupling_size_MHz": 0.183, "highest_NQR_line_MHz": 0.139}, "H3": {"Vzz_1e21_V_per_m2": 2.6, "asymmetry": 0.05, "isotope": "2H", "quadrupole_coupling_size_MHz": 0.179, "highest_NQR_line_MHz": 0.137}, "H4": {"Vzz_1e21_V_per_m2": 2.61, "asymmetry": 0.03, "isotope": "2H", "quadrupole_coupling_size_MHz": 0.18, "highest_NQR_line_MHz": 0.137}, "H5": {"Vzz_1e21_V_per_m2": 2.69, "asymmetry": 0.07, "isotope": "2H", "quadrupole_coupling_size_MHz": 0.186, "highest_NQR_line_MHz": 0.143}, "H6": {"Vzz_1e21_V_per_m2": 2.95, "asymmetry": 0.08, "isotope": "2H", "quadrupole_coupling_size_MHz": 0.204, "highest_NQR_line_MHz": 0.157}, "H7": {"Vzz_1e21_V_per_m2": 2.65, "asymmetry": 0.07, "isotope": "2H", "quadrupole_coupling_size_MHz": 0.183, "highest_NQR_line_MHz": 0.14}, "H8": {"Vzz_1e21_V_per_m2": 2.78, "asymmetry": 0.07, "isotope": "2H", "quadrupole_coupling_size_MHz": 0.192, "highest_NQR_line_MHz": 0.148}, "H9": {"Vzz_1e21_V_per_m2": 2.9, "asymmetry": 0.06, "isotope": "2H", "quadrupole_coupling_size_MHz": 0.2, "highest_NQR_line_MHz": 0.154}, "H10": {"Vzz_1e21_V_per_m2": 2.56, "asymmetry": 0.06, "isotope": "2H", "quadrupole_coupling_size_MHz": 0.177, "highest_NQR_line_MHz": 0.135}, "H11": {"Vzz_1e21_V_per_m2": 2.94, "asymmetry": 0.17, "isotope": "2H", "quadrupole_coupling_size_MHz": 0.203, "highest_NQR_line_MHz": 0.161}, "H12": {"Vzz_1e21_V_per_m2": 2.66, "asymmetry": 0.1, "isotope": "2H", "quadrupole_coupling_size_MHz": 0.184, "highest_NQR_line_MHz": 0.142}, "H13": {"Vzz_1e21_V_per_m2": 2.84, "asymmetry": 0.09, "isotope": "2H", "quadrupole_coupling_size_MHz": 0.196, "highest_NQR_line_MHz": 0.152}, "H14": {"Vzz_1e21_V_per_m2": 2.64, "asymmetry": 0.1, "isotope": "2H", "quadrupole_coupling_size_MHz": 0.183, "highest_NQR_line_MHz": 0.142}, "H15": {"Vzz_1e21_V_per_m2": 2.84, "asymmetry": 0.09, "isotope": "2H", "quadrupole_coupling_size_MHz": 0.196, "highest_NQR_line_MHz": 0.152}, "H16": {"Vzz_1e21_V_per_m2": 3.59, "asymmetry": 0.12, "isotope": "2H", "quadrupole_coupling_size_MHz": 0.248, "highest_NQR_line_MHz": 0.193}, "H17": {"Vzz_1e21_V_per_m2": 3.5, "asymmetry": 0.13, "isotope": "2H", "quadrupole_coupling_size_MHz": 0.242, "highest_NQR_line_MHz": 0.189}, "H18": {"Vzz_1e21_V_per_m2": 2.85, "asymmetry": 0.16, "isotope": "2H", "quadrupole_coupling_size_MHz": 0.197, "highest_NQR_line_MHz": 0.156}, "H19": {"Vzz_1e21_V_per_m2": 3.06, "asymmetry": 0.15, "isotope": "2H", "quadrupole_coupling_size_MHz": 0.212, "highest_NQR_line_MHz": 0.167}, "H20": {"Vzz_1e21_V_per_m2": 3.48, "asymmetry": 0.12, "isotope": "2H", "quadrupole_coupling_size_MHz": 0.24, "highest_NQR_line_MHz": 0.188}, "H21": {"Vzz_1e21_V_per_m2": 2.86, "asymmetry": 0.09, "isotope": "2H", "quadrupole_coupling_size_MHz": 0.197, "highest_NQR_line_MHz": 0.152}, "H22": {"Vzz_1e21_V_per_m2": 2.63, "asymmetry": 0.09, "isotope": "2H", "quadrupole_coupling_size_MHz": 0.182, "highest_NQR_line_MHz": 0.141}, "H23": {"Vzz_1e21_V_per_m2": 3.58, "asymmetry": 0.11, "isotope": "2H", "quadrupole_coupling_size_MHz": 0.247, "highest_NQR_line_MHz": 0.193}, "H24": {"Vzz_1e21_V_per_m2": 2.61, "asymmetry": 0.07, "isotope": "2H", "quadrupole_coupling_size_MHz": 0.18, "highest_NQR_line_MHz": 0.138}, "H25": {"Vzz_1e21_V_per_m2": 2.9, "asymmetry": 0.1, "isotope": "2H", "quadrupole_coupling_size_MHz": 0.2, "highest_NQR_line_MHz": 0.155}, "H26": {"Vzz_1e21_V_per_m2": 3.34, "asymmetry": 0.15, "isotope": "2H", "quadrupole_coupling_size_MHz": 0.231, "highest_NQR_line_MHz": 0.182}, "H27": {"Vzz_1e21_V_per_m2": 2.91, "asymmetry": 0.06, "isotope": "2H", "quadrupole_coupling_size_MHz": 0.201, "highest_NQR_line_MHz": 0.154}, "H28": {"Vzz_1e21_V_per_m2": 2.62, "asymmetry": 0.06, "isotope": "2H", "quadrupole_coupling_size_MHz": 0.181, "highest_NQR_line_MHz": 0.139}, "H29": {"Vzz_1e21_V_per_m2": 2.68, "asymmetry": 0.06, "isotope": "2H", "quadrupole_coupling_size_MHz": 0.185, "highest_NQR_line_MHz": 0.142}, "H30": {"Vzz_1e21_V_per_m2": 2.95, "asymmetry": 0.09, "isotope": "2H", "quadrupole_coupling_size_MHz": 0.204, "highest_NQR_line_MHz": 0.158}, "H31": {"Vzz_1e21_V_per_m2": 2.65, "asymmetry": 0.08, "isotope": "2H", "quadrupole_coupling_size_MHz": 0.183, "highest_NQR_line_MHz": 0.141}, "H32": {"Vzz_1e21_V_per_m2": 2.78, "asymmetry": 0.07, "isotope": "2H", "quadrupole_coupling_size_MHz": 0.192, "highest_NQR_line_MHz": 0.147}, "Ni": {"Vzz_1e21_V_per_m2": -5.09, "asymmetry": 0.8, "isotope": "61Ni", "quadrupole_coupling_size_MHz": 19.9, "highest_NQR_line_MHz": 11.0}, "C1": {"Vzz_1e21_V_per_m2": 3.13, "asymmetry": 0.07}, "C2": {"Vzz_1e21_V_per_m2": 4.15, "asymmetry": 0.19}, "C3": {"Vzz_1e21_V_per_m2": 2.68, "asymmetry": 0.28}, "C4": {"Vzz_1e21_V_per_m2": 2.7, "asymmetry": 0.23}, "C5": {"Vzz_1e21_V_per_m2": 3.15, "asymmetry": 0.18}, "C6": {"Vzz_1e21_V_per_m2": 3.91, "asymmetry": 0.09}, "C7": {"Vzz_1e21_V_per_m2": 2.1, "asymmetry": 0.1}, "C8": {"Vzz_1e21_V_per_m2": 2.58, "asymmetry": 0.55}, "C9": {"Vzz_1e21_V_per_m2": 2.85, "asymmetry": 0.23}, "C10": {"Vzz_1e21_V_per_m2": 2.71, "asymmetry": 0.33}, "C11": {"Vzz_1e21_V_per_m2": 1.97, "asymmetry": 0.16}, "C12": {"Vzz_1e21_V_per_m2": 1.73, "asymmetry": 0.32}, "C13": {"Vzz_1e21_V_per_m2": 4.01, "asymmetry": 0.4}, "C14": {"Vzz_1e21_V_per_m2": -3.56, "asymmetry": 0.14}, "C15": {"Vzz_1e21_V_per_m2": 4.02, "asymmetry": 0.42}, "C16": {"Vzz_1e21_V_per_m2": -3.55, "asymmetry": 0.04}, "C17": {"Vzz_1e21_V_per_m2": 1.81, "asymmetry": 0.36}, "C18": {"Vzz_1e21_V_per_m2": 2.69, "asymmetry": 0.44}, "C19": {"Vzz_1e21_V_per_m2": 1.97, "asymmetry": 0.2}, "C20": {"Vzz_1e21_V_per_m2": 2.92, "asymmetry": 0.18}, "C21": {"Vzz_1e21_V_per_m2": 2.31, "asymmetry": 0.67}, "C22": {"Vzz_1e21_V_per_m2": 2.18, "asymmetry": 0.22}, "O1": {"Vzz_1e21_V_per_m2": -14.9, "asymmetry": 0.88, "isotope": "17O", "quadrupole_coupling_size_MHz": 9.22, "highest_NQR_line_MHz": 2.49}, "O2": {"Vzz_1e21_V_per_m2": -9.64, "asymmetry": 0.97, "isotope": "17O", "quadrupole_coupling_size_MHz": 5.97, "highest_NQR_line_MHz": 1.59}, "O3": {"Vzz_1e21_V_per_m2": -14.0, "asymmetry": 0.77, "isotope": "17O", "quadrupole_coupling_size_MHz": 8.69, "highest_NQR_line_MHz": 2.39}, "O4": {"Vzz_1e21_V_per_m2": 14.8, "asymmetry": 0.57, "isotope": "17O", "quadrupole_coupling_size_MHz": 9.15, "highest_NQR_line_MHz": 2.6}, "O5": {"Vzz_1e21_V_per_m2": -12.1, "asymmetry": 0.66, "isotope": "17O", "quadrupole_coupling_size_MHz": 7.47, "highest_NQR_line_MHz": 2.09}, "O6": {"Vzz_1e21_V_per_m2": -12.2, "asymmetry": 0.68, "isotope": "17O", "quadrupole_coupling_size_MHz": 7.57, "highest_NQR_line_MHz": 2.11}, "O7": {"Vzz_1e21_V_per_m2": 15.0, "asymmetry": 0.62, "isotope": "17O", "quadrupole_coupling_size_MHz": 9.28, "highest_NQR_line_MHz": 2.62}, "O8": {"Vzz_1e21_V_per_m2": -13.5, "asymmetry": 0.8, "isotope": "17O", "quadrupole_coupling_size_MHz": 8.37, "highest_NQR_line_MHz": 2.29}, "O9": {"Vzz_1e21_V_per_m2": -9.78, "asymmetry": 0.92, "isotope": "17O", "quadrupole_coupling_size_MHz": 6.05, "highest_NQR_line_MHz": 1.62}, "O10": {"Vzz_1e21_V_per_m2": -15.8, "asymmetry": 0.87, "isotope": "17O", "quadrupole_coupling_size_MHz": 9.81, "highest_NQR_line_MHz": 2.65}}}, "ground_state": {"method": "r²SCAN+rVV10", "program": "our DFT code", "energy_above_hull_meV_per_atom": 144, "magnetic_order": "ferromagnetic", "kind_of_order_is_decided_in_this_method": false}, "notes_on_the_results": {"notes": ["By Löwdin's projections, N1's p orbital along the axis of Vzz holds 1.61 electrons, and the two across it 1.16 each on average; N2's p orbital along the axis of Vzz holds 1.61 electrons, and the two across it 1.16 each on average. These counts move charge from anions to cations, so they compare only between sites with like neighbours, and to about 0.03 electron. In our tests such counts followed large changes of a gradient, but not always those of about 10%.", "Where the asymmetry is near 1, Vzz's sign and axis say little.", "The remaining notes are on the crystal's structure and ground state.", "Its volume ends 6% smaller than in the measured structure from which it began. The calculation leaves out thermal and zero-point expansion.", "The magnetic order is undecided, since the lowest states are too close to rank with confidence. The spins lie 7.0 Å or more apart and hardly couple, so they would be paramagnetic at all but the lowest temperatures.", "The gap depends on the order: in r²SCAN+rVV10 and on the same k-points, another state, with opposed spins and no net moment, has a gap that is 0.06 eV wider."]}, "run_times": {"this_property": ["Our DFT code, r²SCAN+rVV10 single point with electric field gradients (67 atoms, 90 k-points, spin-polarised): 3.5 min on 16 vCPUs (Intel Xeon).", "Our DFT code, r²SCAN+rVV10 single point (67 atoms, 90 k-points, spin-polarised): 4.5 min on 16 vCPUs (Intel Xeon).", "Together these used 2.1 vCPU-hours."]}}